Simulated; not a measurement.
{"formula": "CuGe13Si17P", "space_group": "Pm", "property": "Bader charges", "method": {"name": "r²SCAN, with Bader's analysis of the density", "program": "our DFT code", "known_error": "In our tests on over 100 crystals, our DFT code's and VASP's mean charges of an element differed by 0.01 e in the median, and by about 0.3 e at most, in perchlorates, where our DFT code's match a calculation with all the electrons."}, "notes": ["Sites are numbered by element in the order of the structure's list, and are given only where an element's atoms differ by 0.05 e or more.", "A Bader charge is not an oxidation state: in a salt it's usually smaller, and in an alloy it also counts how the atoms share the space.", "Our own script averages the atoms' charges, and gives any maximum of the density on a bond between two like atoms of a non-metal or metalloid to those atoms.", "Electrons between the atoms, as in an electride, count as an atom's unless the density has a maximum there."], "values": {"mean_charges_e": {"Cu": -0.15, "Ge": -0.18, "Si": 0.2, "P": -0.92}, "charges_of_unlike_sites_e": {"Ge1": -0.2, "Ge2": -0.29, "Ge3": -0.29, "Ge4": -0.28, "Ge5": -0.1, "Ge6": -0.1, "Ge7": -0.1, "Ge8": -0.1, "Ge9": -0.19, "Ge10": -0.18, "Ge11": 0.15, "Ge12": -0.29, "Ge13": -0.35, "Si1": 0.08, "Si2": 0.1, "Si3": 0.07, "Si4": 0.1, "Si5": 0.29, "Si6": 0.3, "Si7": 0.59, "Si8": 0.17, "Si9": 0.33, "Si10": 0.1, "Si11": 0.02, "Si12": 0.28, "Si13": 0.08, "Si14": 0.19, "Si15": 0.28, "Si16": 0.27, "Si17": 0.09}, "mean_basin_volumes_Å3": {"Cu": 17.4, "Ge": 22.5, "Si": 19.6, "P": 25.0}}, "structure": {"cell": {"a": 5.504, "b": 3.889, "c": 31.248, "beta": 91}, "sites": [["Cu", "1a", 0.007, 0, 0.0023], ["Ge", "1a", -0.0211, 0, 0.2462], ["Ge", "1a", 0.7267, 0, 0.3099], ["Ge", "1a", 0.7515, 0, 0.5604], ["Ge", "1a", 0.7763, 0, 0.8127], ["Ge", "1a", 0.7245, 0, 0.1813], ["Ge", "1a", 0.9926, 0, 0.4954], ["Ge", "1a", 1.0182, 0, 0.7476], ["Ge", "1b", 0.2806, 0.5, 0.7482], ["Ge", "1b", 0.2559, 0.5, 0.4955], ["Ge", "1b", 0.4614, 0.5, 0.1827], ["Ge", "1b", 0.4711, 0.5, 0.057], ["Ge", "1b", 0.5226, 0.5, 0.6832], ["Ge", "1b", 0.5394, 0.5, 0.9373], ["Si", "1a", -0.0105, 0, 0.372], ["Si", "1a", 0.0159, 0, 0.6224], ["Si", "1a", 0.038, 0, 0.8753], ["Si", "1a", 0.7396, 0, 0.4323], ["Si", "1a", 0.7742, 0, 0.6836], ["Si", "1a", 0.7992, 0, 0.9371], ["Si", "1a", 0.9668, 0, 0.1182], ["Si", "1b", 0.2119, 0.5, 0.1188], ["Si", "1b", 0.2324, 0.5, 0.991], ["Si", "1b", 0.2583, 0.5, 0.6212], ["Si", "1b", 0.2339, 0.5, 0.3712], ["Si", "1b", 0.2297, 0.5, 0.2469], ["Si", "1b", 0.2827, 0.5, 0.8733], ["Si", "1b", 0.474, 0.5, 0.3094], ["Si", "1b", 0.4997, 0.5, 0.5598], ["Si", "1b", 0.5245, 0.5, 0.8123], ["Si", "1b", 0.4958, 0.5, 0.432], ["P", "1a", 0.7386, 0, 0.057]], "relaxed_in": "r²SCAN", "starting_structure": "a calculated one from the Open Quantum Materials Database"}, "ground_state": {"method": "r²SCAN", "program": "our DFT code", "energy_above_hull_meV_per_atom": 58, "magnetic_order": "none"}, "run_times": {"this_property": ["Our DFT code, r²SCAN single point with Bader charges (32 atoms, 140 k-points): 72 s on 16 vCPUs (AMD EPYC)."]}}